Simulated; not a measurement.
{"formula": "RbSrRuO3", "space_group": "C2/m", "property": "altermagnetism and spin splitting", "method": {"name": "r²SCAN", "program": "dft", "known_error": "Its classing of a given order agreed with a second analysis for all 137 antiferromagnets in our tests, so it is as sure as the calculated order and structure."}, "notes": ["These values belong to the calculated collinear order, which may well not be the real one, and another order would have others.", "The remaining notes are on the crystal's structure and ground state.", "r²SCAN can choose the wrong magnetic order, or give one to a crystal that really has none."], "caution": "The crystal's structure or ground state is in some doubt; see the notes after the results.", "values": {"is_altermagnet": false, "largest_spin_moment_within_a_sphere_μB": 1.49}, "structure": {"cell": {"a": 13.657, "b": 3.88, "c": 8.086, "beta": 105.87}, "sites": [["Rb", "4i", 0.1456, 0, 0.065], ["Sr", "4i", 0.1562, 0, 0.5792], ["Ru", "4i", 0.4946, 0, 0.7147], ["O", "4i", 0.0058, 0, 0.2893], ["O", "4i", 0.3449, 0, 0.6336], ["O", "4i", 0.3585, 0, 0.2217]], "relaxed_in": "r²SCAN", "starting_structure": "a calculated one from the Alexandria database"}, "ground_state": {"method": "r²SCAN", "program": "dft", "energy_above_hull_meV_per_atom": 11, "magnetic_order": "antiferromagnetic"}, "notes_on_the_results": {"notes": ["In the calculated order, spins are opposed in all of the Ru–Ru pairs at 3.52 Å and in all at 3.88 Å. The real crystal's pattern can be another.", "It isn't an altermagnet, since a translation takes one spin's atoms to the other's, which makes the two spins' bands the same at every k-point. None of the orders that were searched is one.", "The remaining notes are on the crystal's structure and ground state.", "The crystal's relaxation moved far from the starting structure.", "Without a U, the gap in r²SCAN of a compound with moments on an open d shell can be several times too narrow.", "The ground state leaves out spin–orbit coupling, which is strong on Ru, and can change or remove the moments, and with them the order and any gap."]}}